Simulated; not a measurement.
{"formula": "Bi14MoO24", "space_group": "P1", "property": "piezoelectric response", "method": {"name": "r²SCAN, from the Berry phases and stresses of strained cells, the Born charges and the vibrations at Γ, at 0 K", "program": "dft", "known_error": "In our tests of r²SCAN on three crystals like wurtzite, d₃₃ was 2 to 20% from the measured one, and a soft crystal's coefficients, or those whose electrons' and atoms' parts largely cancel, can be much further off."}, "notes": ["The coefficients are the independent ones of one domain, in Voigt's notation, with x along a and y in the plane of a and b. e is for a held strain, and d for a free crystal. Both change sign in the inverted crystal.", "The values leave out spin–orbit coupling.", "The remaining notes are on the crystal's structure and ground state.", "With spin–orbit coupling a gap in r²SCAN is usually too narrow, so it needn't be nearer the real one than the gap without."], "caution": "Some of these results are doubtful; see the notes after them.", "values": {"largest_longitudinal_e_C_per_m2": null, "largest_longitudinal_d_pC_per_N": null, "largest_shear_d_pC_per_N": null, "size_of_hydrostatic_d_pC_per_N": null, "largest_longitudinal_g_mV_m_per_N": null, "largest_thickness_coupling_k2_percent": null, "largest_shear_thickness_coupling_k2_percent": null, "largest_clamped_film_e31f_C_per_m2": null, "largest_harvesting_figure_GPa": null, "e_C_per_m2": null, "d_pC_per_N": null}, "structure": {"cell": {"a": 8.767, "b": 8.793, "c": 10.585, "alpha": 65.77, "beta": 65.8, "gamma": 89.85}, "sites": [["Bi", "1a", 0, 0, 0], ["Bi", "1a", 0.0249, 0.4947, 0.6617], ["Bi", "1a", 0.1157, 0.9342, 0.3539], ["Bi", "1a", 0.1979, 0.4081, 0.9973], ["Bi", "1a", 0.25, 0.8349, 0.6611], ["Bi", "1a", 0.3368, 0.339, 0.3229], ["Bi", "1a", 0.4061, 0.8055, 0.0034], ["Bi", "1a", 0.5345, 0.7504, 0.318], ["Bi", "1a", 0.5992, 0.2128, -0.0007], ["Bi", "1a", 0.6788, 0.7156, 0.6681], ["Bi", "1a", 0.745, 0.1459, 0.3212], ["Bi", "1a", 0.8145, 0.6225, 0.9784], ["Bi", "1a", 0.9042, 0.0591, 0.6675], ["Bi", "1a", 0.942, 0.5545, 0.3175], ["Mo", "1a", 0.4839, 0.3031, 0.6315], ["O", "1a", 0.0099, 0.8743, 0.8229], ["O", "1a", 0.0727, 0.5807, 0.816], ["O", "1a", 0.0896, 0.399, 0.4183], ["O", "1a", 0.1386, 0.7688, 0.1698], ["O", "1a", 0.1646, 0.0316, 0.5088], ["O", "1a", 0.226, 0.7328, 0.5081], ["O", "1a", 0.2713, 0.209, 0.6973], ["O", "1a", 0.2882, 0.2733, 0.1709], ["O", "1a", 0.3545, 0.6484, 0.9067], ["O", "1a", 0.4717, 0.9462, 0.1619], ["O", "1a", 0.4674, 0.6065, 0.1565], ["O", "1a", 0.4873, 0.4663, 0.6887], ["O", "1a", 0.581, 0.3951, 0.4268], ["O", "1a", 0.5886, 0.9032, 0.4164], ["O", "1a", 0.5984, 0.1497, 0.7002], ["O", "1a", 0.645, 0.2733, 0.1527], ["O", "1a", 0.711, 0.8171, 0.8247], ["O", "1a", 0.769, 0.516, 0.8177], ["O", "1a", 0.7994, 0.7841, 0.1472], ["O", "1a", 0.8468, 0.1549, 0.9057], ["O", "1a", 0.8663, 0.9766, 0.5079], ["O", "1a", 0.9229, 0.6742, 0.5084], ["O", "1a", 0.9603, 0.0917, 0.1755], ["O", "1a", 0.9832, 0.4619, 0.1449]], "relaxed_in": "r²SCAN", "starting_structure": "a calculated one from the Materials Project"}, "ground_state": {"method": "r²SCAN", "program": "dft", "energy_above_hull_meV_per_atom": 0, "magnetic_order": "none"}, "notes_on_the_results": {"notes": ["The numbers that follow are only as calculated, and are too unsure to count as results. A small error in the forces would change the coefficients e by more than a quarter, mostly through the vibration at 23 cm⁻¹. That vibration's kinetic energy is 70% O and 27% Bi.", "Piezoelectric stress coefficients, with x along a and y in the plane of a and b: e₁₁ = −0.23, e₁₂ = −0.18, e₁₃ = −0.16, e₁₄ = 0.02, e₁₅ = −0.08, e₁₆ = 0.09, e₂₁ = 0.01, e₂₂ = −0.10, e₂₃ = −0.21, e₂₄ = 0.28, e₂₅ = −0.28, e₂₆ = −0.47, e₃₁ = 0.05, e₃₂ = 0.05, e₃₃ = −0.06, e₃₄ = 0.02, e₃₅ = 0.16 and e₃₆ = −0.01 C/m².", "Elastic constants, with the atoms free and no field: C₁₁ = 75.7, C₁₂ = 21.8, C₁₃ = 36.2, C₂₂ = 79.1, C₂₃ = 36.2, C₃₃ = 86.4, C₄₄ = 23.4, C₅₅ = 22.6 and C₆₆ = 21.3 GPa, among others.", "The longitudinal e is largest in size along (x, y, z) = (−0.64, 0.73, 0.24), at +0.57 C/m². Of that, +0.01 comes from the electrons with the atoms held, and +0.56 from the atoms' shifts.", "The coupling k² of a plate's longitudinal thickness vibration is too unsure to count as a result, since a strain or a vibration is so soft that a small error in its stiffness would change it by more than a quarter. A shear thickness vibration's k² is too unsure to count as a result, since a small error in the forces would change it by more than a quarter.", "A clamped film's transverse coefficient e₃₁,f is too unsure to count as a result, since a small error in the forces would change it by more than a quarter.", "The strain coefficients d are too unsure to count one by one, since together they would change by more than a quarter with C₁₁, C₂₂, … C₆₆ each 1 GPa stiffer and the vibrations stiffer by their likely error. Most of that change comes from the vibrations, the lowest of which is at 23 cm⁻¹. So stiffened, the largest longitudinal d would be 8.5 pC/N, a plate's largest voltage coefficient g would be 39.6 mV m/N and the largest shear coefficient would be 14.1 pC/N. The hydrostatic coefficient, which is the polarisation that an equal pressure on all sides gives, is less sensitive, and is 4.8 pC/N in size.", "Those oversensitive figures came out as follows: the longitudinal k² 2.2%, the shear k² 6.3%, e₃₁,f 0.72 C/m², e₃₁,f²/ε 2.1 GPa, the largest longitudinal d 17.8 pC/N, a plate's largest g 72.9 mV m/N and the largest shear coefficient 35.8 pC/N.", "The lowest vibration at Γ, at 23 cm⁻¹, is too near zero to tell whether the crystal would distort.", "The remaining notes are on the crystal's structure and ground state.", "The ground state's band edges weren't searched for again with spin–orbit coupling, so its gap with that may be too wide.", "Without spin–orbit coupling, a wide gap in r²SCAN of an oxide of Bi is typically within about 10% of the measured edge of absorption."]}, "run_times": {"this_property": ["r²SCAN DFPT Γ-point phonons, permittivity and Born charges with their ground state (39 atoms, 3×3×3 k-mesh, further k-points of its own for the field's response): 16 min on 16 vCPUs (Intel Xeon).", "r²SCAN single point with Berry-phase polarisation, 13 runs (39 atoms, 3×3×3 k-mesh): 16 to 56 s each on 16 vCPUs, summing to 6.5 min.", "Together these used 6.1 vCPU-hours."]}}